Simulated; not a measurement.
{"formula": "Na3La2CeS6", "space_group": "C2/m", "property": "electric field gradients and quadrupole couplings", "method": {"name": "r²SCAN+rVV10", "program": "dft", "known_error": "In our tests on 74 crystals, none a known magnet or with a U, 83 quadrupole couplings lay typically 10% from the measured ones, but small ones can be far off, and in four salts with nearly degenerate d orbitals Fe's Mössbauer splittings were mostly 1.6 to 3 times too large."}, "notes": ["The gradients are for atoms at rest. Vzz is the tensor's principal value of largest size. A coupling is the size of eQVzz/h, for the isotope's tabulated quadrupole moment Q (Stone, IAEA, INDC(NDS)-0833, 2021). A site's number counts its element's sites in the structure's order.", "Spin–orbit coupling is left out, which can move the gradients at and beside Ce. In our tests it moved some heavy elements' by next to nothing, and Bi's in Bi₂Se₃ by over half.", "The gradients are those of the magnetic state, whose order, uneven filling of the orbitals or slight distortion can give a site a gradient or an asymmetry that the structure's symmetry forbids. Where it makes a site's atoms differ, the largest is given. An NQR line leaves out the hyperfine field of that order, which would split it.", "The remaining notes are on the crystal's structure and ground state.", "r²SCAN leaves the 4f electron of trivalent Ce at the Fermi level, which can make an insulator a metal. A partly filled 4f shell has several states in r²SCAN, and a calculation can end in one that is up to 0.1 eV per atom above the lowest.", "r²SCAN+rVV10 can choose the wrong magnetic order, or give one to a crystal that really has none."], "caution": "The crystal's structure or ground state is in some doubt; see the notes after the results.", "structure": {"cell": {"a": 7.258, "b": 12.572, "c": 6.983, "beta": 110.27}, "sites": [["Na", "2a", 0, 0, 0], ["Na", "4g", 0, 0.3341, 0], ["La", "4h", 0, 0.1667, 0.5], ["Ce", "2d", 0, 0.5, 0.5], ["S", "4i", 0.249, 0, 0.7379], ["S", "8j", 0.2448, 0.3348, 0.7388]], "relaxed_in": "r²SCAN+rVV10", "starting_structure": "a calculated one from the Alexandria database"}, "values": {"sites": {"Na1": {"Vzz_1e21_V_per_m2": 0.115, "asymmetry": 0.09, "Vzz_axis": "at 78° to its shortest bond (to S)", "isotope": "23Na", "quadrupole_coupling_size_MHz": 0.289, "highest_NQR_line_MHz": 0.145}, "Na2": {"Vzz_1e21_V_per_m2": 0.068, "asymmetry": 0.68, "Vzz_axis": "at 46° to its shortest bond (to S)", "isotope": "23Na", "quadrupole_coupling_size_MHz": 0.171, "highest_NQR_line_MHz": 0.092}, "La": {"Vzz_1e21_V_per_m2": 4.98, "asymmetry": 0.02, "isotope": "139La", "quadrupole_coupling_size_MHz": 24.8, "highest_NQR_line_MHz": 5.32}, "Ce": {"Vzz_1e21_V_per_m2": null}, "S1": {"Vzz_1e21_V_per_m2": 0.136, "asymmetry": 0.39, "isotope": "33S", "quadrupole_coupling_size_MHz": 0.229, "highest_NQR_line_MHz": 0.117}, "S2": {"Vzz_1e21_V_per_m2": 0.161, "asymmetry": 0.06, "isotope": "33S", "quadrupole_coupling_size_MHz": 0.27, "highest_NQR_line_MHz": 0.135}}}, "ground_state": {"method": "r²SCAN+rVV10", "program": "dft", "energy_above_hull_meV_per_atom": 0, "magnetic_order": "ferromagnetic", "kind_of_order_is_decided_in_this_method": false}, "notes_on_the_results": {"notes": ["In 10²¹ V/m², Vzz comes out as +3.9 (asymmetry 0.06) at Ce. That isn't given as a value, since the f shell may be partly filled, and this calculation can't be relied on for which of its orbitals are filled.", "The remaining notes are on the crystal's structure and ground state.", "The magnetic order is undecided, since the lowest states are too close to rank with confidence.", "Beside the open 4f shell of trivalent Ce, the gap in r²SCAN+rVV10 usually opens at the 4f levels, and one of this size was typically a third of HSE06's in our tests."]}, "run_times": {"this_property": ["r²SCAN+rVV10 single point with electric field gradients (12 atoms, 150 k-points, spin-polarised): 38 s on 16 vCPUs (Intel Xeon)."]}}